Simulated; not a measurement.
{"formula": "Rb3ThPu2Se6", "space_group": "C2/m", "property": "magnetic ground state among collinear orders", "method": {"name": "r²SCAN+rVV10", "program": "dft", "known_error": "On compounds of Ce, Yb and the actinides in our tests, it told rightly whether a magnet has a net moment or is an antiferromagnet in 29 of 41, and gave moments to 30 of 43 that have no magnetic order."}, "notes": ["The moments are spins alone, and a site's is that within a sphere whose radius is about 0.4 of its atom's shortest bond.", "A label such as Se1 counts that element's sites, in the structure's order.", "The values with spin–orbit coupling rest on a further run, with no atom moved and the spins started along c. All the others leave it out. A small change in an actinide's spin doesn't show that the coupling matters little.", "The polarisation is averaged over about 0.1 eV.", "A partly filled 5f shell has several states in r²SCAN, and a calculation can end in one that is up to 0.1 eV per atom above the lowest, with another gap and another ranking of the magnetic orders. In our tests, r²SCAN's volumes for metals with moments on plutonium ran from 6% too small to 10% too large.", "The moments on plutonium are the spins alone, without the orbital moment, which opposes the spin and is usually as large or larger. The real moments on plutonium, and their order, may be quite different, and in many such metals they vanish. With five 5f electrons plutonium's real moment is about 1 μB at most, and with six it is zero, so a larger spin here doesn't mean a larger real moment.", "r²SCAN+rVV10 can give a metal moments that are too large, or that the real one lacks, and can choose the wrong order."], "caution": "Some of these results are doubtful; see the notes after them.", "structure": {"cell": {"a": 7.515, "b": 13.071, "c": 8.274, "beta": 107.71}, "sites": [["Rb", "2a", 0, 0, 0], ["Rb", "4g", 0, 0.3309, 0], ["Th", "2d", 0, 0.5, 0.5], ["Pu", "4h", 0, 0.1665, 0.5], ["Se", "4i", 0.2394, 0, 0.7023], ["Se", "8j", 0.2307, 0.3366, 0.7019]], "relaxed_in": "r²SCAN+rVV10", "starting_structure": "a calculated one from the Alexandria database"}, "values": {"magnetic_order": "ferromagnetic", "kind_of_order_is_decided_in_this_method": false, "net_moment_μB_per_formula_unit": 11.0, "magnetisation_T": 0.33, "site_moments_μB": {"Th": 0.06, "Pu": 5.14, "Se1": -0.04, "Se2": -0.04}, "spin_polarisation_at_fermi_level_percent": 100, "whole_band_gap_of_the_insulating_spin_eV": 2.94, "with_spin_orbit": {"sizes_of_spin_moments_μB": {"Pu": 4.95}, "net_spin_moment_μB_per_formula_unit": 10.7}, "without_it_on_the_same_k_points": {"sizes_of_spin_moments_μB": {"Pu": 5.14}, "net_spin_moment_μB_per_formula_unit": 11.0}, "list_of_orders": [{"order": "spins opposed in none of the Pu–Pu pairs at 4.35 Å and all at 8.27 Å", "energy_meV_per_magnetic_atom": -20}, {"order": "spins opposed in 1/3 of the Pu–Pu pairs at 4.35 Å and all at 8.27 Å", "energy_meV_per_magnetic_atom": -9.0}, {"order": "spins opposed in 1/3 of the Pu–Pu pairs at 4.35 Å and none at 8.27 Å", "energy_meV_per_magnetic_atom": -8.8}, {"order": "spins opposed in 1/3 of the Pu–Pu pairs at 4.35 Å and half at 8.27 Å", "energy_meV_per_magnetic_atom": -8.5}, {"order": "parallel spins", "energy_meV_per_magnetic_atom": 0}, {"order": "spins opposed in all of the Pu–Pu pairs at 4.35 Å and none at 8.27 Å", "energy_meV_per_magnetic_atom": 8.6}]}, "ground_state": {"method": "r²SCAN+rVV10", "program": "dft", "energy_above_hull_meV_per_atom": 0}, "notes_on_the_results": {"notes": ["By their coarse meshes of k-points, the list's energies can be several meV off.", "The magnetic order is undecided, since the lowest states are too close to rank with confidence. One of them has opposed spins and no net moment, and the values are for another.", "This is the lowest state found from ten collinear starts. The list's distances and energies, per Pu, are from rougher runs with fewer k-points, on the structure relaxed from parallel spins. With the full k-points, and relaxed only where that promised a gain, the best other state lies 0.8 meV per Pu higher. The list leaves out further states, from −4.3 up.", "The list's differences are far larger than the final runs', so its states probably have other fillings of the orbitals, and those differences aren't couplings of the spins.", "The ground state's Fermi level lies less than 0.1 eV above a gap of about 0.4 eV, with 1 electron between them for every 12 atoms. It is a half-metal, with its gap in the minority spin. DFT can miss strong correlation in the 5f bands of plutonium, so the real states at the Fermi level may be quite different."]}}